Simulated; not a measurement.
{"material": "amorphous Sb₂₉Ge₂₀Te₄₄Se₇", "nominal_atomic_percent": {"Ge": 20.0, "Sb": 29.0, "Se": 7.0, "Te": 44.0}, "how_its_cells_were_made": "A learned potential (a NEP) cooled 6 melts of about 100 atoms (starting temperature 1200 K) at 0.7 to 2.1 K/ps, under 0.3 GPa, and another, PET-MAD, annealed them. VASP, in r²SCAN+rVV10 without spin, then relaxed each glass's atoms and volume at 0 K. The melts were cooled under a load, which was chosen to bring six trial glasses near their measured densities. So fast a quench leaves more disorder than a real glass has, and the composition may really crystallise or unmix.", "cell": "Number 2 of 6. One cell's values scatter about the glass's.", "atoms_in_the_cell": {"Ge": 20, "Sb": 30, "Se": 7, "Te": 45}, "structure": {"method": "A learned potential's quench, last relaxed in r²SCAN+rVV10 by our DFT code.", "cubic_cell_side_angstrom": 14.927, "positions_angstrom": {"Ge": [[7.62, 2.02, 8.63], [5.51, 3.45, 8.19], [2.54, 9.27, 12.36], [0.27, 2.81, 14.28], [1.16, 1.26, 7.21], [11.15, 6.85, 9.63], [4.52, 14.69, 2.52], [6.31, 9.79, 12.54], [0.95, 13.33, 3.96], [4.29, 6.96, 14.83], [0.96, 8.06, 6.73], [10.14, 10.55, 11.1], [8.3, 2.15, 11.03], [13.66, 3.28, 10.72], [2.83, 12.75, 8.85], [6.14, 14.36, 9.95], [9.34, 9.25, 4.38], [6.96, 5.7, 11.03], [14.76, 9.72, 3.7], [7.13, 12.44, 0.41]], "Sb": [[11.74, 1.8, 7.99], [4.38, 7.85, 8.68], [9.75, 7.71, 13.53], [2.99, 14.41, 0.33], [6.64, 2.34, 13.14], [8.63, 14.39, 8.48], [3.67, 3.76, 1.9], [11.65, 2.84, 12.79], [14.54, 6.01, 5.61], [12.18, 11.63, 8.17], [11.54, 6.06, 3.31], [8.39, 2.21, 4.75], [13.3, 14.25, 4.79], [14.83, 11.33, 0.51], [3.51, 8.5, 5.93], [8.22, 5.14, 13.76], [4.68, 9.34, 1.09], [6.12, 11.36, 7.07], [2.98, 1.19, 11.24], [12.19, 5.44, 0.52], [9.26, 13.73, 3.12], [2.9, 2.25, 14.47], [1.96, 4.29, 5.76], [12.93, 9.63, 11.78], [10.38, 13.37, 14.17], [14.29, 14.63, 10.25], [0.43, 7.54, 9.35], [1.47, 2.57, 3.43], [7.35, 6.28, 5.2], [10.08, 3.47, 0.34]], "Se": [[13.26, 11.27, 2.72], [10.83, 14.58, 6.9], [14.78, 10.1, 6.02], [12.6, 12.44, 10.63], [9.43, 11.79, 1.34], [0.79, 2.22, 9.52], [11.96, 7.04, 12.03]], "Te": [[4.53, 7.46, 12.22], [3.43, 11.74, 6.33], [3.98, 0.45, 8.64], [5.82, 3.01, 5.53], [14.51, 7.18, 3.04], [13.26, 5.2, 8.83], [8.84, 4.59, 3.17], [0.43, 14.33, 1.52], [10.45, 8.33, 2.17], [8.51, 12.28, 12.33], [12.12, 10.37, 14.34], [0.32, 13.62, 7.72], [7.33, 9.23, 0.03], [4.96, 3.81, 11.44], [9.46, 11.06, 8.58], [2.07, 5.86, 0.56], [9.78, 7.48, 6.22], [2.9, 0.34, 4.63], [8.37, 8.41, 11.14], [9.47, 4.48, 10.89], [9.5, 3.47, 7.23], [6.68, 6.02, 8.29], [0.35, 8.64, 13.54], [2.69, 5.65, 8.98], [8.36, 0.13, 0.4], [11.73, 0.14, 2.56], [3.83, 6.01, 4.55], [5.3, 14.71, 12.52], [5.82, 12.46, 2.9], [1.97, 10.41, 2.4], [6.13, 1.73, 2.18], [2.07, 10.0, 9.88], [6.74, 8.89, 4.14], [13.68, 2.0, 5.8], [10.22, 11.58, 5.06], [5.56, 11.75, 9.85], [13.6, 0.88, 13.47], [13.96, 3.52, 1.6], [3.65, 11.05, 13.96], [6.75, 14.05, 6.44], [12.66, 8.81, 8.41], [0.18, 4.68, 12.48], [1.52, 13.62, 11.77], [6.26, 5.57, 0.96], [10.4, 0.61, 11.58]]}}, "density": {"method": "The volume that VASP's r²SCAN+rVV10 gave after the learned potential's quench.", "known_error": "It was about 4% under the measured density in 32 chalcogenide glasses and films.", "g_per_cm3": 5.69}, "thermal_conductivity": {"method": "Calculated by the harmonic theory of Allen and Feldman, in r²SCAN+rVV10 without spin, by our plane-wave PAW DFT code. That relaxed the cell's atoms again at its volume, to 0.003 eV/Å, and found its force constants by perturbation theory, at 300 eV and Γ. They were interpolated to 4×4×4 wavevectors, with the long-ranged forces of the Born charges. A mode's diffusivity sums its couplings to the others by the heat flux, and we gave that sum's delta function a Gaussian's standard deviation of 0.29 meV, which is four spacings of the lower half of the modes. The modes have Bose–Einstein statistics, and the structure is frozen at every temperature. Anharmonicity, the long free paths of sound waves, any electrons' heat and a film's interfaces are left out.", "known_error": "It usually reads low, and it failed its check on changes. For about 35 chalcogenide glasses and films at room temperature, it gave a median of about 0.75 of the measured value, and 0.6 to 1.15 for eight in ten. Most bulk selenides read about 0.7, as did Ge₂Sb₂Te₅, the best-measured film, while one laboratory's films and two Te-rich glasses mostly read high. It followed the changes among bulk Ge–Ga–Se glasses, but among like tellurides it did worse than assuming none. Other temperatures are unchecked, and many such glasses soften or crystallise below 600 K.", "at_300_k_w_per_m_k": 0.157, "along_x_y_and_z_at_300_k_w_per_m_k": [0.167, 0.154, 0.149], "by_temperature_w_per_m_k": {"100 K": 0.146, "150 K": 0.152, "200 K": 0.155, "250 K": 0.156, "300 K": 0.157, "400 K": 0.158, "500 K": 0.158, "600 K": 0.158}}, "dielectric_response": {"method": "Perturbation theory in r²SCAN+rVV10 by our DFT code, on one shifted k-point, with the ions' part from the harmonic modes at Γ. One soft mode can dominate that part in a cell.", "known_error": "These weren't checked against measurements, and defect levels in a quenched cell's gap can inflate them. In 99 chalcogenide cells the electronic constant was a median 6% above that of a method in VASP, and the static one 9%. In this cell, the program warned that the k-points may be too few for this response.", "electronic_dielectric_constant": 20.9, "static_dielectric_constant": 51.5, "mean_born_charges_e": {"Ge": 2.14, "Sb": 2.46, "Se": -2.8, "Te": -2.16}}, "notes_on_the_results": {"remarks": ["3 of the 6 melts showed Bragg peaks at first, and ended amorphous only when cooled again, faster."]}, "run_times": ["r²SCAN+rVV10 relaxation, perturbation theory with a field and Allen–Feldman sums in our DFT code (102 atoms): 3,299 s on 16 vCPUs (AMD EPYC)."]}